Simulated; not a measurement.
{"property": "adsorption energy", "adsorbate": "HfCp(NMe2)3", "adsorbate_name": "(cyclopentadienyl)tris(dimethylamido)hafnium", "adsorbate_formula": "C11H23HfN3", "surface": "bare Cu₂O(111)", "series": ["Adsorption of compounds of Hf on bare Cu₂O(111), changing the ligands", "Adsorption of HfCp(NMe2)3 on bare oxides, changing the oxide"], "definition": "The energy of the slab with one adsorbate, less those of the relaxed clean slab and the free adsorbate, so that a negative one means binding. It has no zero-point, thermal or spin–orbit term.", "method": "Plane-wave PAW DFT, with a dipole correction and Gaussian smearing of 0.01 eV, extrapolated to none. r²SCAN+rVV10 relaxed the slabs at a cutoff of 570 eV with the Γ point. rev-vdW-DF2, RPBE-D3, HSE06-D3 and ωB97M-V are self-consistent single points on those structures, at 510 eV (570 for ωB97M-V). D3 is the dftd3 library's, with zero damping for RPBE and Becke–Johnson damping for HSE06. The free adsorbate is in a box, at Γ, relaxed from a conformer that the learned potential OrbMol chose. The DFT code's cutoffs are the middle of a smooth edge, and its single points have its search for lower electronic states. The slab's runs have no spin, and that with the adsorbate was tested for a magnetic state.", "slab": "The slab was cut from the bulk crystal, with 4 trilayers, of which the lowest 2 are held. Its back is bare and relaxed. Its cell has 32 O and 64 Cu, and one adsorbate on one side, which is 0.81 per nm².", "search": "The learned potential PET-MAD with D3 and another learned potential proposed poses from 240 starts and 48 further moves. DFT took a few steps in 14 trials, and went on to relax 2. The search was for the whole molecule, and didn't look for its reactions, whose products may lie much lower. A further search with PET-MAD, from 80 more starts, let the molecule's ligands slip on its metal, and DFT's trials include its best whole poses. Starts were put in contact, so a barrier may lie between the gas and a structure here.", "known_errors": "Against 25 measured energies of small molecules on bare MgO, TiO₂ and ZnO, r²SCAN+rVV10 passed our check. It missed them by 0.12 eV on average (20% of their mean), always binding too strongly, and changes between like cases by 0.08 eV (23%). The other methods' errors in the energies were 9% in rev-vdW-DF2, 17% in RPBE-D3, 24% in HSE06-D3 and 19% in ωB97M-V. None of those adsorbates had Hf, so this case counts as unchecked. In 76 adsorptions of molecules on silicon and, less often, its oxide and nitride, mostly weak ones, the mean differences from our values corrected to CCSD(T) were 8% (0.05 eV) for r²SCAN+rVV10, 10% for rev-vdW-DF2, 12% for ωB97M-V, 15% for RPBE-D3 and 17% for HSE06-D3. In 70 random cases, two searches that were at least as thorough as this one differed by over 0.05 eV in five (by up to 1.2 eV, or about 50%), and in a sixth only one of them found a minimum with the molecule whole. So a lower structure is missed in a few per cent or more. In 25 cases, 1.3 to 2 times the area moved the energy by 0.02 eV on average (1%), and 0.19 at most. In 27 cases on nine crystalline faces, a slab half as thick again moved it by 0.01 eV on average (1%) and 0.08 at most, but on rutile TiO₂(110) the thickness moved it by up to 0.3 eV (12%).", "notes": ["This is the stoichiometric face, whose singly bonded Cu have sunk sideways, 1.6 Å from their sites, and move easily. A face without them may be more stable, and wasn't tried.", "The energies here count from a higher, metastable form."], "doubts": ["Some of these results are doubtful; see the notes after them."], "adsorption_energy_eV": {"r²SCAN+rVV10": -3.34, "rev-vdW-DF2": -2.77, "RPBE-D3": -3.38, "HSE06-D3": -3.57, "ωB97M-V": -3.65}, "agreement": "The 5 functionals agree on the sign. They span 0.88 eV, or 26% of r²SCAN+rVV10's value.", "in_r²SCAN+rVV10": {"geometry": {"about": "A bond here is a distance within 0.4 Å of the sum of two covalent radii, or 0.3 Å with H.", "binding": "Its Hf is bonded to 1 O of the surface; 2 of its N are each bonded to 1 Cu of the surface.", "bonds_to_the_surface": {"adsorbate Hf (which had bonds to 5 C and 3 N) to surface O (which had bonds to 3 Cu)": {"ang": [2.09], "bond_index_ICOBI": [0.64]}, "adsorbate N (which had bonds to 2 C and 1 Hf) to surface Cu (which had bonds to 1 O)": {"ang": [1.94, 1.94], "bond_index_ICOBI": [0.41, 0.4]}}, "height_of_its_lowest_N_over_the_outermost_O_ang": 1.44, "its_most_changed_bonds_free_and_adsorbed_ang": {"Hf–N": [[2.036, 2.451], [2.047, 2.397], [2.042, 2.054]], "Hf–C": [[2.554, 2.502], [2.537, 2.485], [2.535, 2.548], [2.512, 2.515]], "C–N": [[1.445, 1.485], [1.447, 1.48], [1.447, 1.479], [1.447, 1.478]]}, "largest_move_in_the_slab_but_for_H_ang": {"Cu": 1.9}, "shortest_distance_to_its_periodic_images_ang": 3.55}, "parts_of_the_energy_eV": {"straining_the_slab": 1.01, "straining_the_adsorbate": 3.2, "between_its_periodic_images_without_the_slab": -0.01, "joining_the_two_in_those_shapes": -7.54}, "rVV10's_term_within_the_whole_eV": -1.08, "bader_charges_e": {"net_on_the_adsorbate's_atoms": 0.21, "at_its_closest_bonds_before_and_after": {"adsorbate Hf (which had bonds to 5 C and 3 N)": [2.35, 2.4], "surface O (which had bonds to 3 Cu)": [-1.08, -1.21], "adsorbate N (which had bonds to 2 C and 1 Hf)": [-1.25, -1.15], "surface Cu (which had bonds to 1 O)": [0.32, 0.52]}}, "dipole_of_the_free_adsorbate_debye": 0.21, "shift_of_the_vacuum_level_on_adsorption_eV": -1.2, "other_relaxed_structures": [{"binding": "Its Hf is bonded to 1 O of the surface; 1 of its C is bonded to 1 Cu of the surface; 1 of its N is bonded to 1 Cu of the surface. Within the adsorbate 3 Hf–C bonds opened.", "closest_bonds": ["adsorbate Hf (which had bonds to 5 C and 3 N) to surface O (which had bonds to 3 Cu), 2.06 Å", "adsorbate C (which had bonds to 2 C, 1 H and 1 Hf) to surface Cu (which had bonds to 1 O), 1.97 Å"], "energy_from_the_same_zero_eV": -2.73}], "structure": {"about": "In Å, from the slab's nearest atom, with z along the outward normal.", "cell_ang": [[11.965, 0.0, 0.0], [-5.982, 10.362, 0.0], [0.0, 0.0, 33.0]], "adsorbate": ["Hf 1.78 -2.01 2.53", "C 2.20 -0.54 4.52", "C 2.42 -1.84 5.00", "C 3.54 -2.37 4.34", "C 4.04 -1.39 3.45", "C 3.21 -0.25 3.56", "H 1.40 0.12 4.83", "H 1.83 -2.37 5.74", "H 3.95 -3.35 4.51", "H 4.89 -1.49 2.79", "H 3.34 0.67 3.02", "C -0.75 -3.64 2.51", "N 0.08 -2.82 3.37", "C -0.60 -2.64 4.63", "H -1.02 -4.59 3.00", "H -1.70 -3.13 2.24", "H -0.24 -3.89 1.58", "H -0.15 -1.87 5.24", "H -1.65 -2.35 4.47", "H -0.62 -3.58 5.21", "C 4.05 -4.39 2.09", "N 2.59 -4.18 1.95", "C 1.99 -5.30 2.71", "H 4.62 -3.54 1.69", "H 4.33 -4.53 3.14", "H 4.39 -5.29 1.57", "H 2.14 -5.15 3.79", "H 0.92 -5.40 2.52", "H 2.46 -6.25 2.44", "C 0.90 1.24 2.19", "N 0.36 -0.11 1.90", "C -0.95 -0.14 2.58", "H 1.01 1.40 3.27", "H 1.87 1.40 1.72", "H 0.22 2.03 1.83", "H -1.50 -1.05 2.34", "H -1.57 0.71 2.27", "H -0.82 -0.08 3.67"], "nearest_atoms_of_the_slab": ["Cu 0.00 0.00 0.00", "Cu 2.43 -4.52 0.04", "O 2.49 -1.65 0.60", "Cu -0.44 -5.12 -0.29", "O -0.58 -3.29 -0.64", "O 6.12 -6.38 0.21", "Cu 4.02 -2.23 -0.30", "O -3.26 -1.12 0.47", "Cu 2.66 -0.02 -0.28", "O 2.91 1.78 -0.61", "Cu 1.49 2.94 -0.35", "O -0.21 -6.71 0.57", "Cu 5.98 -4.70 -0.44", "O 5.73 -2.86 -0.60", "Cu 4.60 -7.20 -0.34", "Cu -1.98 -2.12 -0.33", "Cu 1.03 -2.36 -0.37", "Cu -3.17 0.57 -0.13", "Cu 1.31 -7.38 -0.12", "Cu 4.41 2.72 -0.12", "O 2.98 -8.02 -0.57", "Cu 7.21 -1.82 -0.25", "O 2.64 -4.85 -1.79", "O -0.31 0.40 -1.81", "Cu -2.88 -5.63 -0.58"]}}, "orbital_levels_from_the_vacuum_eV": {"about": "A thin slab's edges differ from a thick crystal's, and may be those of either face. An empty level within 1.2 eV of the vacuum is left out.", "r²SCAN+rVV10": {"clean_slab_over_the_whole_zone": {"highest_filled": -5.16, "lowest_empty": -4.29}, "free_adsorbate": {"highest_filled": -4.55}, "with_the_adsorbate_on_the_mesh": {"highest_filled": -3.97, "lowest_empty": -3.05, "shares_of_those_on_the_adsorbate": [0.01, 0.01]}}, "HSE06": {"clean_slab_over_the_whole_zone": {"highest_filled": -5.8, "lowest_empty": -3.76}, "free_adsorbate": {"highest_filled": -5.15}, "with_the_adsorbate_on_the_mesh": {"highest_filled": -4.65, "lowest_empty": -2.57, "shares_of_those_on_the_adsorbate": [0.01, 0.01]}}}, "notes_on_the_results": {"doubts": ["It counts as whole, but has 1 Hf–N bond stretched by over 18%, and so has gone part of the way to a reaction.", "An atom of the slab more than 5 Å from the adsorbate moved by 0.5 Å, so the value may depend on the size of the cell."]}, "runs_below": "They are those on the slab with its adsorbate, and any that ran out of memory. The references' had like inputs, and are left out with their warnings. The first steps were stopped after six on purpose, which the DFT code can call a failure.", "run_times": ["run in the DFT code that needed more memory, 5 runs: 83 to 1,053 s each on 8 vCPUs (AMD EPYC, Intel Xeon).", "relaxations with a learned potential, and not DFT (134 atoms): 81 s on one shared H100.", "search for poses with the learned potential PET-MAD-S 1.6.0 and D3, 2 runs (134 atoms): 2,127 to 2,400 s each on 16 vCPUs (AMD EPYC).", "r²SCAN+rVV10 first steps from several poses in the DFT code, 4 runs (134 atoms): 648 to 2,115 s each on 8 vCPUs (AMD EPYC, Intel Xeon).", "r²SCAN+rVV10 relaxation, 2 runs (134 atoms): 221 to 227 s each on 8 vCPUs (AMD EPYC).", "r²SCAN+rVV10 single point, 2 runs (134 atoms): 327 to 336 s each on 16 vCPUs (AMD EPYC).", "rev-vdW-DF2 and RPBE single points (134 atoms): 112 s on 8 vCPUs (Intel Xeon).", "HSE06 single point (134 atoms): 779 s on 8 vCPUs (AMD EPYC).", "ωB97M-V single point (134 atoms): 1,789 s on 16 vCPUs (AMD EPYC)."]}